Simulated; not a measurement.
{"formula": "EuBiW2O9", "space_group": "Pnma", "property": "cell", "units": {"volume": "Å³ per atom", "a": "Å", "b": "Å", "c": "Å"}, "notes": ["A calculated cell leaves out zero-point and thermal expansion, unless its method names them.", "The starting structure is a measured one from the Crystallography Open Database, with 52 atoms in the primitive cell.", "The ground states with a U are in PBE+U (U = 6.2 eV on W).", "Each ground state has the lowest of a few collinear magnetic orders, which needn't be the real crystal's.", "A method without structure_from relaxed the crystal itself. Its time sums all of its runs on this crystal, with any search of magnetic orders. A method with structure_from starts from that ground state, whose runs its time leaves out, and so does one with relaxed_again_from, which then relaxes the crystal by its own method. Runs on elements and free atoms, which many crystals share, are mostly left out too. Machines differ, so like runs' times can differ severalfold. K-points are counted before symmetry."], "notes_on_several_methods": [{"methods": ["LDA", "BLYP", "PBE", "PBEsol", "revPBE", "RPBE", "optB88-vdW", "PBE+D3", "revPBE+D3"], "note": "The ground state's runs didn't search the filling of the open d or f shell, so a state of lower energy, perhaps with a gap, may have been missed."}, {"methods": ["r²SCAN", "r²SCAN+D3", "r²SCAN+D4", "r²SCAN+rVV10"], "note": "r²SCAN puts Eu's filled 4f levels too high, which narrows the gap of a compound of divalent Eu or closes it, and its volume can be 5% too small. It also binds trivalent Eu too weakly, by about 0.6 eV for each Eu atom beyond its usual error, in our test against measurement."}], "calculated": {"the local density approximation": [{"method": "LDA", "program": "our DFT code", "values": {"volume": 13.49, "a": 32.111, "b": 5.603, "c": 3.899}, "magnetic_order": "ferromagnetic, undecided", "vCPU_hours": 9.0, "longest_run": "Our DFT code, LDA single point (52 atoms, 140 k-points, spin-polarised): 5.3 min on 16 vCPUs (Intel Xeon)"}], "GGAs": [{"method": "BLYP", "program": "our DFT code", "values": {"volume": 15.15, "a": 33.401, "b": 5.813, "c": 4.058}, "magnetic_order": "ferromagnetic, undecided", "vCPU_hours": 8.9, "longest_run": "Our DFT code, BLYP single point (104 atoms, 60 k-points, spin-polarised): 4.7 min on 16 vCPUs (AMD EPYC)"}, {"method": "PBE", "program": "our DFT code", "values": {"volume": 14.6, "a": 32.993, "b": 5.738, "c": 4.009}, "magnetic_order": "ferromagnetic, undecided", "vCPU_hours": 9.5, "longest_run": "Our DFT code, PBE single point (104 atoms, 72 k-points, spin-polarised): 4.8 min on 32 vCPUs (AMD EPYC)"}, {"method": "PBEsol", "program": "our DFT code", "notes": ["PBEsol puts Eu's filled 4f levels too high, which narrows the gap of a compound of divalent Eu or closes it, and its volume can be 10% too small."], "values": {"volume": 13.95, "a": 32.511, "b": 5.66, "c": 3.943}, "magnetic_order": "ferromagnetic, undecided", "vCPU_hours": 9.8, "longest_run": "Our DFT code, PBEsol single point (104 atoms, 96 k-points, spin-polarised): 6.7 min on 16 vCPUs (AMD EPYC)"}, {"method": "PBEsol", "program": "VASP 6.6.1", "values": {"volume": 13.97, "a": 32.549, "b": 5.664, "c": 3.941}, "magnetic_order": "antiferromagnetic, undecided"}, {"method": "revPBE", "program": "our DFT code", "values": {"volume": 15.07, "a": 33.306, "b": 5.782, "c": 4.07}, "magnetic_order": "ferromagnetic, undecided", "vCPU_hours": 9.5, "longest_run": "Our DFT code, revPBE single point (104 atoms, 60 k-points, spin-polarised): 5.1 min on 16 vCPUs (AMD EPYC)"}, {"method": "RPBE", "program": "our DFT code", "values": {"volume": 15.26, "a": 33.393, "b": 5.795, "c": 4.099}, "magnetic_order": "ferromagnetic, undecided", "vCPU_hours": 9.6, "longest_run": "Our DFT code, RPBE single point (104 atoms, 60 k-points, spin-polarised): 6.0 min on 16 vCPUs (AMD EPYC)"}], "GGAs with dispersion forces": [{"method": "optB88-vdW", "program": "VASP 6.6.1", "values": {"volume": 14.32, "a": 32.736, "b": 5.712, "c": 3.983}, "magnetic_order": "ferromagnetic, undecided"}, {"method": "PBE+D3", "program": "our DFT code", "values": {"volume": 14.24, "a": 32.651, "b": 5.692, "c": 3.983}, "magnetic_order": "ferromagnetic, undecided", "vCPU_hours": 12, "longest_run": "Our DFT code, PBE+D3 single point (104 atoms, 96 k-points, spin-polarised): 7.5 min on 32 vCPUs (Intel Xeon)"}, {"method": "revPBE+D3", "program": "our DFT code", "values": {"volume": 14.3, "a": 32.637, "b": 5.693, "c": 4.002}, "magnetic_order": "ferromagnetic, undecided", "vCPU_hours": 11, "longest_run": "Our DFT code, revPBE+D3 single point (52 atoms, 144 k-points, spin-polarised): 4.9 min on 16 vCPUs (AMD EPYC)"}], "meta-GGAs": [{"method": "r²SCAN", "program": "our DFT code", "values": {"volume": 14.09, "a": 32.385, "b": 5.664, "c": 3.994}, "magnetic_order": "ferromagnetic, undecided", "vCPU_hours": 14, "longest_run": "Our DFT code, r²SCAN single point (104 atoms, 30 k-points, spin-polarised): 5.1 min on 16 vCPUs (AMD EPYC)"}, {"method": "r²SCAN", "program": "VASP 6.6.1", "values": {"volume": 14.1, "a": 32.428, "b": 5.671, "c": 3.987}, "magnetic_order": "ferromagnetic, undecided"}, {"method": "r²SCAN+D3", "program": "our DFT code", "values": {"volume": 13.94, "a": 32.263, "b": 5.645, "c": 3.981}, "magnetic_order": "ferromagnetic, undecided", "vCPU_hours": 11, "longest_run": "Our DFT code, r²SCAN+D3 single point (52 atoms, 128 k-points, spin-polarised): 3.8 min on 16 vCPUs (Intel Xeon)"}, {"method": "r²SCAN+D4", "program": "our DFT code", "values": {"volume": 13.96, "a": 32.27, "b": 5.647, "c": 3.983}, "magnetic_order": "ferromagnetic, undecided", "vCPU_hours": 10, "longest_run": "Our DFT code, r²SCAN+D4 relaxation (52 atoms, 60 k-points, spin-polarised, 11 steps): 5.0 min on 16 vCPUs (Intel Xeon)"}, {"method": "r²SCAN+rVV10", "program": "our DFT code", "values": {"volume": 13.89, "a": 32.206, "b": 5.638, "c": 3.977}, "magnetic_order": "ferromagnetic, undecided", "vCPU_hours": 12, "longest_run": "Our DFT code, r²SCAN+rVV10 single point with band energies (52 atoms, 60 k-points, bands at 70 k-points, spin-polarised): 5.0 min on 16 vCPUs (AMD EPYC)"}], "functionals with a Hubbard U": [{"method": "PBE+U", "program": "our DFT code", "values": {"volume": 14.58, "a": 33.181, "b": 5.76, "c": 3.968}, "magnetic_order": "ferromagnetic, undecided", "vCPU_hours": 12, "longest_run": "Our DFT code, PBE+U single point (104 atoms, 96 k-points, spin-polarised): 9.2 min on 16 vCPUs (AMD EPYC)"}], "hybrid functionals": [{"method": "B3LYP", "program": "our DFT code", "values": {"volume": 14.59, "a": 32.794, "b": 5.733, "c": 4.034}, "magnetic_order": "ferromagnetic, undecided", "vCPU_hours": 35, "longest_run": "Our DFT code, PBEsol+U search for the lowest filling of the orbitals (52 atoms, 12 k-points, spin-polarised, light settings): 11 min on 16 vCPUs (Intel Xeon)"}, {"method": "HSE06", "program": "our DFT code", "values": {"volume": 14.11, "a": 32.442, "b": 5.666, "c": 3.992}, "magnetic_order": "ferromagnetic, undecided", "vCPU_hours": 51, "longest_run": "Our DFT code, HSE06 single point (52 atoms, 8 k-points, spin-polarised): 35 min on 32 vCPUs (Intel Xeon)"}, {"method": "HSE06+D3", "program": "our DFT code", "values": {"volume": 13.73, "a": 32.139, "b": 5.616, "c": 3.955}, "magnetic_order": "ferromagnetic, undecided", "vCPU_hours": 42, "longest_run": "Our DFT code, HSE06+D3 single point (52 atoms, 8 k-points, spin-polarised): 20 min on 32 vCPUs (AMD EPYC)"}, {"method": "HSEsol", "program": "our DFT code", "values": {"volume": 13.69, "a": 32.171, "b": 5.616, "c": 3.941}, "magnetic_order": "ferromagnetic, undecided", "vCPU_hours": 106, "longest_run": "Our DFT code, HSEsol relaxation (52 atoms, 8 k-points, spin-polarised, 7 steps): 51 min on 32 vCPUs (AMD EPYC)"}, {"method": "PBE0", "program": "our DFT code", "values": {"volume": 14.1, "a": 32.431, "b": 5.664, "c": 3.992}, "magnetic_order": "ferromagnetic, undecided", "vCPU_hours": 49, "longest_run": "Our DFT code, PBE0 single point (52 atoms, 8 k-points, spin-polarised): 23 min on 32 vCPUs (AMD EPYC)"}, {"method": "r²SCAN0", "program": "our DFT code", "values": {"volume": 13.88, "a": 32.178, "b": 5.63, "c": 3.984}, "magnetic_order": "ferromagnetic, undecided", "vCPU_hours": 40, "longest_run": "Our DFT code, r²SCAN0 single point (52 atoms, 8 k-points, spin-polarised): 13 min on 32 vCPUs (AMD EPYC)"}, {"method": "r²SCANh", "program": "our DFT code", "values": {"volume": 14.0, "a": 32.281, "b": 5.648, "c": 3.992}, "magnetic_order": "ferromagnetic, undecided", "vCPU_hours": 32, "longest_run": "Our DFT code, r²SCANh single point (52 atoms, 8 k-points, spin-polarised): 11 min on 32 vCPUs (AMD EPYC)"}]}, "without_a_value": [{"methods": ["SCAN in VASP"], "why": "Our set-up doesn't run it."}, {"methods": ["AM05 in VASP", "BEEF-vdW in VASP", "vdW-DF2 in VASP", "rev-vdW-DF2 in VASP", "optB86b-vdW in VASP", "vdW-DF-cx in VASP", "vdW-DF3-opt2 in VASP", "rVV10 in VASP", "LAK in VASP", "r²SCAN in ABINIT", "PBE in VASP"], "why": "It gave no result. It was stopped before it finished."}, {"methods": ["revTPSS in VASP"], "why": "Our set-up doesn't run it."}, {"methods": ["MS2 in VASP"], "why": "Our set-up doesn't run it."}, {"methods": ["r²SCAN-L in VASP"], "why": "Our set-up doesn't run it."}, {"methods": ["OFR2 in VASP"], "why": "Our set-up doesn't run it."}]}